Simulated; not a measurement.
{"formula": "Sr2Pd4BiSb3", "space_group": "P-4m2", "property": "band gap", "method": {"name": "HSE06, without phonons or spin–orbit coupling, but for the values that name the coupling", "program": "dft", "known_error": "In our tests HSE06 closed several narrow gaps, of up to 0.3 eV, and an optical one of 0.75 eV. A zero can also be false where the real crystal has a lower symmetry."}, "values": {"band_gap_eV": 0.0, "band_gap_with_spin_orbit_eV": 0.0}, "structure": {"cell": {"a": 4.692, "c": 10.875}, "sites": [["Sr", "2g", 0, 0.5, 0.2363], ["Pd", "1a", 0, 0, 0], ["Pd", "1b", 0.5, 0.5, 0], ["Pd", "2g", 0, 0.5, 0.6351], ["Bi", "1c", 0.5, 0.5, 0.5], ["Sb", "1d", 0, 0, 0.5], ["Sb", "2g", 0, 0.5, 0.8765]], "relaxed_in": "r²SCAN", "starting_structure": "a calculated one from the Alexandria database"}, "ground_state": {"method": "r²SCAN", "program": "dft", "energy_above_hull_meV_per_atom": 0, "band_gap_eV": 0.0, "band_gap_with_spin_orbit_eV": 0.0, "magnetic_order": "none"}, "notes_on_the_results": {"notes": ["When HSE06 is made self-consistent with spin–orbit coupling, there is still no gap."]}, "run_times": {"this_property": ["HSE06 single point with band energies (10 atoms, 64 k-points, bands at 4 k-points): 37 s on 16 vCPUs (AMD EPYC).", "r²SCAN+SOC single point with band energies (10 atoms, 147 k-points, with a search for the band edges over many further k-points): 37 s on 16 vCPUs (AMD EPYC).", "HSE06+SOC single point with band energies (10 atoms, 64 k-points, bands at 1 k-point): 2.0 min on 32 vCPUs (AMD EPYC).", "Together these used 84 vCPU-minutes."]}}